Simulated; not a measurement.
{"formula": "AgMg2WO6", "space_group": "P2_1/c", "property": "Bader charges", "method": {"name": "r²SCAN, with Bader's analysis of the density", "program": "our DFT code", "known_error": "In our tests on over 100 crystals, our DFT code's and VASP's mean charges of an element differed by 0.01 e in the median, and by about 0.3 e at most, in perchlorates, where our DFT code's match a calculation with all the electrons."}, "notes": ["Sites are numbered by element in the order of the structure's list, and are given only where an element's atoms differ by 0.05 e or more.", "A Bader charge is not an oxidation state: in a salt it's usually smaller, and in an alloy it also counts how the atoms share the space.", "Our own script averages the atoms' charges, and gives any maximum of the density on a bond between two like atoms of a non-metal or metalloid to those atoms.", "The values leave out spin–orbit coupling.", "The remaining notes are on the crystal's structure and ground state.", "r²SCAN can choose the wrong magnetic order, or give one to a crystal that really has none."], "caution": "The crystal's structure or ground state is in some doubt; see the notes after the results.", "values": {"mean_charges_e": {"Ag": 1.03, "Mg": 1.77, "W": 3.16, "O": -1.29}, "charges_of_unlike_sites_e": {"O1": -1.24, "O2": -1.28, "O3": -1.34}, "mean_basin_volumes_Å3": {"Ag": 15.5, "Mg": 4.9, "W": 8.5, "O": 13.2}}, "structure": {"cell": {"a": 5.133, "b": 5.313, "c": 9.688, "beta": 121.1}, "sites": [["Ag", "2a", 0, 0, 0], ["Mg", "4e", 0.2109, 0.0276, 0.713], ["W", "2d", 0.5, 0, 0.5], ["O", "4e", 0.1547, 0.1683, 0.4744], ["O", "4e", 0.2132, 0.729, 0.3731], ["O", "4e", 0.4516, 0.1505, 0.3093]], "relaxed_in": "r²SCAN", "starting_structure": "a calculated one from the Materials Project"}, "ground_state": {"method": "r²SCAN", "program": "our DFT code", "energy_above_hull_meV_per_atom": 111, "magnetic_order": "antiferromagnetic"}, "notes_on_the_results": {"notes": ["The remaining notes are on the crystal's structure and ground state.", "Another structure of this formula, one from the Materials Project in space group P1, lies 14 meV per atom below the crystal.", "Without a U, the gap in r²SCAN of a compound with moments on an open d shell can be several times too narrow."]}, "run_times": {"this_property": ["Our DFT code, r²SCAN single point with Bader charges (40 atoms, 200 k-points, spin-polarised): 2.0 min on 16 vCPUs (AMD EPYC)."]}}